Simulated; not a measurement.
{"formula": "TlSmP2Se6", "space_group": "P2_1", "property": "Raman spectrum", "method": {"name": "harmonic modes at Γ, from force constants by displacements in r²SCAN+rVV10, and Born charges and Raman tensors by perturbation theory in r²SCAN, with Placzek's formula for a powder's areas at 532 nm and 300 K, off resonance", "program": "Our DFT code, with our own scripts for the modes, their symmetries and their areas", "known_error": "In our tests on 40 insulators, half of 110 measured Raman lines were met within 1.4%, and nine in ten within 7%; the line of largest area was the one that is measured strongest in 8 of 10 crystals (whose spectra we took from memory), and no efficiency was set against a measured one."}, "notes": ["Strongest means of largest area. Widths aren't calculated, and a narrow line may stand taller.", "Only a few kinds of bond are examined in naming a mode's motion, so it may also stretch others.", "Polar modes are given at their transverse frequencies, with only the Raman area that is scattered within about 15 cm⁻¹ of those. Their longitudinal and oblique waves scatter at other frequencies, and are left out of the lines, the total and the shares.", "The vibrations are calculated without spin–orbit coupling, which can shift them with such heavy atoms.", "Our tests of these vibrations against measurement had no crystal with a partly filled 4f shell in the core.", "Stability away from Γ wasn't calculated.", "The remaining notes are on the crystal's structure and ground state.", "Sm is calculated as trivalent, with its 4f electrons held in the core, so their moment and levels are left out. Its PAW file is pslibrary's, regenerated with an added f projector that was set by agreement with VASP.", "Sm's empty 4f level may really lie below the conduction band, and narrow the gap.", "The gap in r²SCAN+rVV10 is typically 20 to 30% too narrow, by our tests.", "The ground state's values with spin–orbit coupling are our DFT code's without it, plus the changes that VASP finds in r²SCAN, since our DFT code can't add it with our PAW files that hold 4f electrons in the core."], "caution": "Some of these results are doubtful; see the notes after them.", "structure": {"cell": {"a": 6.797, "b": 7.61, "c": 10.147, "beta": 90.78}, "sites": [["Tl", "2a", 0.1865, 0, 0.4923], ["Sm", "2a", 0.2876, 0.7809, 0.9979], ["P", "2a", 0.1874, 0.2876, 0.8211], ["P", "2a", 0.3104, 0.5066, 0.6991], ["Se", "2a", 0.0889, 0.6926, 0.2617], ["Se", "2a", 0.0969, 0.7151, 0.7275], ["Se", "2a", 0.1347, 0.4085, 0.0168], ["Se", "2a", 0.3487, 0.411, 0.5035], ["Se", "2a", 0.4242, 0.0887, 0.8231], ["Se", "2a", 0.4275, 0.0887, 0.1805]], "relaxed_in": "r²SCAN+rVV10", "starting_structure": "a calculated one from the Materials Project"}, "values": {"lines_allowed_by_symmetry": 57, "strongest_line_cm-1": 222, "strongest_line_percent_of_area": 35, "strongest_line_efficiency_1e-9_per_cm_per_sr": 5900, "total_efficiency_1e-9_per_cm_per_sr": 17000, "lines": [{"frequency_cm-1": 34, "symmetry": "A", "area_percent_of_strongest": null, "kinetic_energy_and_motion": "Tl 76%, Se 20%"}, {"frequency_cm-1": 36, "symmetry": "B", "area_percent_of_strongest": null, "kinetic_energy_and_motion": "Tl 65%, Se 24%"}, {"frequency_cm-1": 37, "symmetry": "A", "area_percent_of_strongest": null, "kinetic_energy_and_motion": "Tl 91%"}, {"frequency_cm-1": 42, "symmetry": "A", "area_percent_of_strongest": null, "kinetic_energy_and_motion": "Tl 74%"}, {"frequency_cm-1": 44, "symmetry": "B", "area_percent_of_strongest": null, "kinetic_energy_and_motion": "Tl 87%"}, {"frequency_cm-1": 51, "symmetry": "B", "area_percent_of_strongest": "<1", "kinetic_energy_and_motion": "Tl 71%, Se 23%"}, {"frequency_cm-1": 63, "symmetry": "A", "area_percent_of_strongest": 9, "kinetic_energy_and_motion": "Se 77%; turns P₂Se₆ groups"}, {"frequency_cm-1": 64, "symmetry": "B", "area_percent_of_strongest": "<1", "kinetic_energy_and_motion": "Se 62%, Sm 28%"}, {"frequency_cm-1": 66, "symmetry": "A", "area_percent_of_strongest": 4, "kinetic_energy_and_motion": "Se 65%, Sm 20%; shifts P₂Se₆ groups"}, {"frequency_cm-1": 66, "symmetry": "B", "area_percent_of_strongest": 4, "kinetic_energy_and_motion": "Se 83%; turns P₂Se₆ groups"}, {"frequency_cm-1": 73, "symmetry": "A", "area_percent_of_strongest": 1, "kinetic_energy_and_motion": "Se 61%, Sm 31%"}, {"frequency_cm-1": 75, "symmetry": "A", "area_percent_of_strongest": 5, "kinetic_energy_and_motion": "Se 74%"}, {"frequency_cm-1": 76, "symmetry": "B", "area_percent_of_strongest": 2, "kinetic_energy_and_motion": "Se 82%"}, {"frequency_cm-1": 82, "symmetry": "B", "area_percent_of_strongest": 8, "kinetic_energy_and_motion": "Se 87%"}, {"frequency_cm-1": 86, "symmetry": "A", "area_percent_of_strongest": 6, "kinetic_energy_and_motion": "Se 81%"}, {"frequency_cm-1": 87, "symmetry": "A", "area_percent_of_strongest": 6, "kinetic_energy_and_motion": "Se 59%, Sm 36%"}, {"frequency_cm-1": 89, "symmetry": "B", "area_percent_of_strongest": 3, "kinetic_energy_and_motion": "Se 61%, Sm 37%"}, {"frequency_cm-1": 91, "symmetry": "A", "area_percent_of_strongest": 10, "kinetic_energy_and_motion": "Se 75%, Sm 20%"}, {"frequency_cm-1": 98, "symmetry": "B", "area_percent_of_strongest": 2, "kinetic_energy_and_motion": "Se 94%; turns P₂Se₆ groups"}, {"frequency_cm-1": 98, "symmetry": "A", "area_percent_of_strongest": 4, "kinetic_energy_and_motion": "Se 90%; bends P₂Se₆ groups"}, {"frequency_cm-1": 101, "symmetry": "B", "area_percent_of_strongest": 6, "kinetic_energy_and_motion": "Se 92%; bends P₂Se₆ groups"}, {"frequency_cm-1": 102, "symmetry": "A", "area_percent_of_strongest": 9, "kinetic_energy_and_motion": "Se 87%"}, {"frequency_cm-1": 102, "symmetry": "B", "area_percent_of_strongest": "<1", "kinetic_energy_and_motion": "Se 70%, Sm 27%; bends P₂Se₆ groups"}, {"frequency_cm-1": 115, "symmetry": "A", "area_percent_of_strongest": 1, "kinetic_energy_and_motion": "Se 66%, Sm 30%; stretches Sm–Se"}, {"frequency_cm-1": 116, "symmetry": "B", "area_percent_of_strongest": 1, "kinetic_energy_and_motion": "Se 76%, Sm 18%; stretches Sm–Se"}, {"frequency_cm-1": 119, "symmetry": "B", "area_percent_of_strongest": 2, "kinetic_energy_and_motion": "Se 73%, Sm 22%; bends P₂Se₆ groups"}, {"frequency_cm-1": 119, "symmetry": "A", "area_percent_of_strongest": 5, "kinetic_energy_and_motion": "Se 84%; bends P₂Se₆ groups"}, {"frequency_cm-1": 125, "symmetry": "A", "area_percent_of_strongest": 1, "kinetic_energy_and_motion": "Se 85%; bends P₂Se₆ groups"}, {"frequency_cm-1": 126, "symmetry": "B", "area_percent_of_strongest": 2, "kinetic_energy_and_motion": "Se 59%, Sm 35%; stretches Sm–Se"}, {"frequency_cm-1": 128, "symmetry": "A", "area_percent_of_strongest": 1, "kinetic_energy_and_motion": "Se 74%, Sm 18%; bends P₂Se₆ groups"}, {"frequency_cm-1": 132, "symmetry": "B", "area_percent_of_strongest": 4, "kinetic_energy_and_motion": "Se 89%; bends P₂Se₆ groups"}, {"frequency_cm-1": 138, "symmetry": "A", "area_percent_of_strongest": 9, "kinetic_energy_and_motion": "Se 90%; bends P₂Se₆ groups"}, {"frequency_cm-1": 142, "symmetry": "B", "area_percent_of_strongest": 5, "kinetic_energy_and_motion": "Se 80%, Sm 16%; bends P₂Se₆ groups"}, {"frequency_cm-1": 148, "symmetry": "A", "area_percent_of_strongest": 7, "kinetic_energy_and_motion": "Se 95%; bends P₂Se₆ groups"}, {"frequency_cm-1": 149, "symmetry": "A", "area_percent_of_strongest": 12, "kinetic_energy_and_motion": "Se 85%; bends P₂Se₆ groups"}, {"frequency_cm-1": 154, "symmetry": "B", "area_percent_of_strongest": 3, "kinetic_energy_and_motion": "Se 86%; bends P₂Se₆ groups"}, {"frequency_cm-1": 157, "symmetry": "A", "area_percent_of_strongest": 2, "kinetic_energy_and_motion": "Se 84%; bends P₂Se₆ groups"}, {"frequency_cm-1": 159, "symmetry": "B", "area_percent_of_strongest": 3, "kinetic_energy_and_motion": "Se 88%; bends P₂Se₆ groups"}, {"frequency_cm-1": 160, "symmetry": "B", "area_percent_of_strongest": 2, "kinetic_energy_and_motion": "Se 82%; bends P₂Se₆ groups"}, {"frequency_cm-1": 167, "symmetry": "A", "area_percent_of_strongest": 15, "kinetic_energy_and_motion": "Se 86%; bends P₂Se₆ groups"}, {"frequency_cm-1": 168, "symmetry": "B", "area_percent_of_strongest": 3, "kinetic_energy_and_motion": "Se 84%; bends P₂Se₆ groups"}, {"frequency_cm-1": 181, "symmetry": "B", "area_percent_of_strongest": 3, "kinetic_energy_and_motion": "Se 77%, P 21%; bends P₂Se₆ groups"}, {"frequency_cm-1": 185, "symmetry": "A", "area_percent_of_strongest": 4, "kinetic_energy_and_motion": "Se 77%, P 16%; bends P₂Se₆ groups"}, {"frequency_cm-1": 220, "symmetry": "B", "area_percent_of_strongest": 4, "kinetic_energy_and_motion": "Se 96%"}, {"frequency_cm-1": 222, "symmetry": "A", "area_percent_of_strongest": 100, "kinetic_energy_and_motion": "Se 96%"}, {"frequency_cm-1": 293, "symmetry": "A", "area_percent_of_strongest": "<1", "kinetic_energy_and_motion": "P 59%, Se 40%; stretches P–Se symmetrically"}, {"frequency_cm-1": 293, "symmetry": "B", "area_percent_of_strongest": "<1", "kinetic_energy_and_motion": "P 56%, Se 44%; stretches P–Se symmetrically"}, {"frequency_cm-1": 426, "symmetry": "B", "area_percent_of_strongest": "<1", "kinetic_energy_and_motion": "P 83%, Se 17%; stretches P–Se antisymmetrically"}, {"frequency_cm-1": 431, "symmetry": "A", "area_percent_of_strongest": "<1", "kinetic_energy_and_motion": "P 84%, Se 16%; stretches P–Se antisymmetrically"}, {"frequency_cm-1": 433, "symmetry": "A", "area_percent_of_strongest": 2, "kinetic_energy_and_motion": "P 82%, Se 17%; stretches P–Se antisymmetrically"}, {"frequency_cm-1": 440, "symmetry": "B", "area_percent_of_strongest": 1, "kinetic_energy_and_motion": "P 84%, Se 16%; stretches P–Se antisymmetrically"}, {"frequency_cm-1": 450, "symmetry": "B", "area_percent_of_strongest": 1, "kinetic_energy_and_motion": "P 86%; stretches P–Se antisymmetrically"}, {"frequency_cm-1": 452, "symmetry": "A", "area_percent_of_strongest": 2, "kinetic_energy_and_motion": "P 87%; stretches P–Se antisymmetrically"}, {"frequency_cm-1": 471, "symmetry": "A", "area_percent_of_strongest": 3, "kinetic_energy_and_motion": "P 89%; stretches P–Se antisymmetrically"}, {"frequency_cm-1": 475, "symmetry": "B", "area_percent_of_strongest": "<1", "kinetic_energy_and_motion": "P 90%; stretches P–Se"}, {"frequency_cm-1": 499, "symmetry": "B", "area_percent_of_strongest": "<1", "kinetic_energy_and_motion": "P 85%, Se 15%; stretches P–Se antisymmetrically"}, {"frequency_cm-1": 503, "symmetry": "A", "area_percent_of_strongest": 1, "kinetic_energy_and_motion": "P 85%, Se 15%; stretches P–Se antisymmetrically"}], "optical_modes_by_where_symmetry_allows_them": {"Raman and infrared": "29A + 28B"}, "mean_electronic_permittivity": 7.46}, "ground_state": {"method": "r²SCAN+rVV10", "program": "our DFT code", "energy_above_hull_meV_per_atom": 0, "magnetic_order_without_4f_moments": "none"}, "notes_on_the_results": {"notes": ["Its lines under 50 cm⁻¹ aren't counted among the strongest, in the shares or in the efficiencies. They lie close to the laser's own line, and their areas go nearly as the inverse square of an unsure frequency. As calculated, and in percent of the strongest line above 50 cm⁻¹, those areas are 1 at 34, 1 at 36, 3 at 37, 2 at 42 and 3 at 44 cm⁻¹.", "In the vibration at 222 cm⁻¹, with the largest move of an atom taken as 0.1 Å, the first-order changes of length include +0.07 to +0.09 Å for P–Se (2.13 to 2.24 Å long, and changing most at 2.24), +0.09 Å for P–P (2.24 Å long) and −0.06 to +0.02 Å for Sm–Se (3.03 to 3.13 Å long, and changing most at 3.13).", "For the three strongest lines above 50 cm⁻¹, the sites with at least 15% of the kinetic energy are: Se2 (19%), Se6 (19%) and Se3 (15%) in the A line at 222 cm⁻¹; Se2 (25%) and Se6 (23%) in the A line at 167 cm⁻¹; Se3 (40%) and Se5 (24%) in the A line at 149 cm⁻¹. An element's sites are numbered in the structure's order.", "With a least direct gap of only 1.89 eV in r²SCAN+rVV10, the Raman strengths are rough, and in our test a gap of 1.2 eV gave ZnO the wrong strongest line. They grow fast as a gap narrows, so any error in the gap shows in them, and a laser of 2.33 eV that is near the real gap, or above it, gives other strengths, by resonance."]}, "run_times": {"this_property": ["Our DFT code, r²SCAN+rVV10 finite-difference Γ-point phonons with their ground state (20 atoms, 36 k-points): 86 min on 16 vCPUs (Intel Xeon).", "Our DFT code, r²SCAN DFPT permittivity and Born charges with their ground state (20 atoms, 36 k-points, 4×4×4 k-mesh for the field's response in a reduced basis): 6.9 min on 16 vCPUs (Intel Xeon).", "Our DFT code, r²SCAN DFPT Raman tensors and χ⁽²⁾ with their ground state (20 atoms, 36 k-points, 288-point k-mesh for the field's response in a reduced basis): 97 min on 32 vCPUs (Intel Xeon).", "Together these used 76 vCPU-hours."]}}